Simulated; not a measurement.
{"formula": "Fr2UF7", "space_group": "C2/c", "property": "magnetic ground state among collinear orders", "method": {"name": "r²SCAN+U (U = 1 eV on uranium)", "program": "dft", "known_error": "On oxides and halides of Ce and uranium we have tested it on only two measured magnets, which are too few to give its error."}, "notes": ["The moments are spins alone, and a site's is that within a sphere whose radius is about 0.4 of its atom's shortest bond.", "The values with spin–orbit coupling rest on a further run, with no atom moved and the spins started along c. All the others leave it out. A small change in an actinide's spin doesn't show that the coupling matters little.", "Nearly all the compounds of Fr from which the hull is built are copies of like elements' compounds, so a missing competing phase is likelier than usual.", "The moments on uranium are the spins alone, without the orbital moment, which opposes the spin and is usually as large or larger. The real moments on uranium, and their order, may be quite different, or they may vanish.", "In our tests on UO₂, CeO₂ and CeF₃, the gap in r²SCAN+U was about 1 to 3 eV too narrow (against the measured gaps in Chen and Kaltsoyannis, J. Phys. Chem. C 126, 11426, 2022; Lukens et al., Chemical Science, 2023; and Itoh et al., Journal of Luminescence, 2009).", "With spin–orbit coupling a gap in r²SCAN+U is usually too narrow, so it needn't be nearer the real one than the gap without."], "caution": "Some of these results are doubtful; see the notes after them.", "structure": {"cell": {"a": 14.512, "b": 7.438, "c": 8.355, "beta": 121.53}, "sites": [["Fr", "8f", 0.17, 0.0123, 0.1286], ["U", "4e", 0, 0.4612, 0.25], ["F", "4e", 0, 0.1605, 0.25], ["F", "8f", 0.0668, 0.3814, 0.0774], ["F", "8f", 0.1059, 0.3143, 0.7988], ["F", "8f", 0.1576, 0.3697, 0.465]], "relaxed_in": "r²SCAN+U (U = 1 eV on uranium)", "starting_structure": "a guess, made by putting other elements into another crystal's structure, with its cell estimated from like compounds, by learned potentials and a fit to DFT's volumes"}, "values": {"magnetic_order": "antiferromagnetic", "kind_of_order_is_decided_in_this_method": false, "net_moment_μB_per_formula_unit": 0.0, "site_moments_μB": {"U": [0.87, -0.87]}, "with_spin_orbit": {"sizes_of_spin_moments_μB": {"U": 0.8}}, "without_it_on_the_same_k_points": {"sizes_of_spin_moments_μB": {"U": 0.87}}, "list_of_orders_from_another_structure_or_filling": [{"order": "parallel spins", "energy_meV_per_magnetic_atom": 0}, {"order": "the ground state's order (spins opposed in all of the U–U pairs at 4.22 Å and all at 6.95 Å)", "energy_meV_per_magnetic_atom": 147}, {"order": "spins opposed in all of the U–U pairs at 4.22 Å and half at 6.95 Å", "energy_meV_per_magnetic_atom": 147}, {"order": "spins opposed in all of the U–U pairs at 4.22 Å and none at 6.95 Å", "energy_meV_per_magnetic_atom": 147}]}, "ground_state": {"method": "r²SCAN+U", "program": "dft", "energy_above_hull_meV_per_atom": 0}, "notes_on_the_results": {"notes": ["By their coarse meshes of k-points, the list's energies can be several meV off.", "The runs in the list of orders had another structure, spin state or filling of the orbitals than the ground state, so their energies don't measure the coupling of its spins.", "The magnetic order is undecided, since the lowest states are too close to rank with confidence. One of them has a net moment of 1.0 μB per formula unit, and the values are for another. Spins are opposed in all of the U–U pairs at 4.22 Å. The spins form alternating (001) layers, 3.6 Å apart.", "This is the lowest state found from 21 collinear starts. The list's distances and energies, per U, are from rougher runs with fewer k-points, on one structure close to the final one. With the two compared states relaxed and with the full k-points, this state lies 0.3 meV per U below parallel spins. The list leaves out further states, from +148 up.", "The electrons with a U may settle in several states, and this is the lowest that a search found in this cell."]}}